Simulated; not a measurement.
{"title": "Li dissolved in IrO₂", "series": ["Guests in IrO₂, between the sites", "Guests in IrO₂, on the Ir site", "Li in conducting borides, oxides and phosphides, between the sites", "Li in conducting borides, oxides and phosphides, on a metal's site"], "method": "Plane-wave PAW DFT in our DFT code, in a neutral periodic cell of the ideal crystal, of fixed size, at 0 K, with no zero-point energy or spin–orbit coupling. The learned potentials PET-MAD-S 1.6 and PET-OMat-S 1.0 proposed starting structures, and give none of the values. r²SCAN relaxed them with quicker settings: a 2×2×2 k-mesh, a smearing of 0.2 eV, coarser grids, larger cores for a host's late metals, and plane waves that fade out around 390 eV. r²SCAN's energies are single points at those structures, on a 5×5×5 mesh (interpolated from a coarser one) with that cutoff at 570 eV and a search for lower electronic and magnetic states, and are extrapolated from a smearing of 0.1 eV to none. PBEsol, RPBE and optB86b-vdW gave single points on the coarse mesh, with spin only where r²SCAN has moments and with those structures stretched to each one's own lattice, and take r²SCAN's correction for the mesh.", "definitions": "A solution energy is that of putting one guest atom in the crystal, and is positive where that costs energy. The guest comes from body-centred cubic Li. A removed host atom goes to a reservoir at either of two limits. Each is where the host meets that pure element (face-centred cubic Ir; O₂ gas) or, if that comes first, where the other element's vacancies cost nothing. Each method has its own limits, which are named as in r²SCAN. These are outer bounds, which ignore antisites, the host's other compounds and any that the guest would form. A relaxation volume is by how much the defect would swell the crystal at a fixed shape (which the bulk modulus also assumes), from the cell's pressure. The strain energy is roughly what that swelling would take off the solution energy, and hasn't been taken off. A route's highest saddle includes the making of any vacancy, and so is its activation energy in equilibrium, along its easiest direction. Routes and sites that aren't listed aren't compared, and may be lower.", "known_errors": "These solution energies haven't been checked against measurements. Interstitials' barriers in compounds haven't been checked against measurements. In compounds, activation energies were on average 51% off the measured ones, and 9 of 10 were too high. That misses our mark for the values. In tests, a final mesh 1.6 times as dense moved 9 solution energies by 0.03 eV on average (0.9% of their size, and 0.06 eV at most). Cells of twice the size moved 15 solution energies by 0.05 eV on average (1.4% of their size, and 0.19 eV at most). VASP in our DFT code's place moved 9 solution energies by 0.01 eV on average (0.3% of their size, and 0.03 eV at most).", "doubts": ["Some of these results are doubtful; see the notes after them."], "host": {"name": "IrO₂", "structure": "rutile", "space_group": "P4_2/mnm (136)", "r²SCAN lattice constants, Å": [4.488, 4.488, 3.161], "r²SCAN bulk modulus, GPa": 305, "supercell": "144 sites, at least 12.69 Å from their images", "formation energy, eV per atom": {"r²SCAN": -0.95, "PBEsol": -0.88, "RPBE": -0.61, "optB86b-vdW": -0.95}, "r²SCAN mean Bader charges, e": {"Ir": 1.86, "O": -0.93}, "r²SCAN chemical potentials, in eV from the pure elements'": {"Ir-rich": {"Ir": 0.0, "O": -1.43}, "O-rich": {"Ir": -2.86, "O": 0.0}}}, "sites": {"on the Ir site": {"solution energy, eV": {"against pure Ir": {"r²SCAN": -1.13, "PBEsol": -1.61, "RPBE": -2.03, "optB86b-vdW": -1.67}, "Ir-rich": {"r²SCAN": -1.13, "PBEsol": -1.61, "RPBE": -2.03, "optB86b-vdW": -1.67}, "O-rich": {"r²SCAN": -3.99, "PBEsol": -4.26, "RPBE": -3.86, "optB86b-vdW": -4.5}}, "agreement": "r²SCAN, PBEsol, RPBE and optB86b-vdW put its value against pure Ir from -2.03 to -1.13 eV, a spread of 80% of r²SCAN's value.", "in r²SCAN": {"guest's nearest atoms' distances, Å": {"O": [2.01, 2.01, 2.03, 2.03, 2.03, 2.03]}, "guest's Bader charge, e": 0.9, "guest's Bader volume, Å³": 2.7, "guest's moment, μB": 0.0, "relaxation volume, Å³": -3.0, "those distances in the perfect crystal, Å": {"O": [1.96, 1.96, 1.99, 1.99, 1.99, 1.99]}, "guest's distance from the site, Å": 0.0, "largest move of a host atom, Å": 0.05, "strain energy of the fixed cell, eV": 0.01, "atoms around the guest (x y z from it, Å)": "O 1.42 1.42 0.00; O -1.42 -1.42 0.00; O 0.87 -0.87 -1.60; O -0.87 0.87 -1.60; O 0.87 -0.87 1.61; O -0.87 0.87 1.61; Ir 0.00 0.00 -3.11; Ir 0.00 0.00 3.11; O 3.08 -1.37 0.00; O -3.08 1.37 0.00; O 1.37 -3.08 0.00; O -1.37 3.08 0.00"}}, "added, as an interstitial": {"solution energy, eV": {"r²SCAN": -1.47, "PBEsol": -1.17, "RPBE": -1.13, "optB86b-vdW": -1.29}, "agreement": "r²SCAN, PBEsol, RPBE and optB86b-vdW put it from -1.47 to -1.13 eV, a spread of 23% of r²SCAN's value.", "in r²SCAN": {"form": "The guest lies off the sites, 1.81 Å from the nearest.", "guest's nearest atoms' distances, Å": {"O": [1.84, 1.84, 1.84, 1.84]}, "guest's Bader charge, e": 0.86, "guest's Bader volume, Å³": 2.3, "guest's moment, μB": 0.0, "relaxation volume, Å³": 5.1, "atoms around the guest (x y z from it, Å)": "O 1.40 -0.88 0.79; O -1.40 0.89 0.79; O -0.89 -1.40 -0.79; O 0.89 1.40 -0.79; Ir -0.01 -2.31 0.80; Ir 0.01 2.31 0.80; Ir -2.31 0.01 -0.81; Ir 2.31 -0.01 -0.81; O -0.86 -1.40 2.37; O 0.86 1.40 2.37; O 1.40 -0.86 -2.37; O -1.40 0.86 -2.37; Ir 2.25 0.01 2.37; Ir -2.25 -0.01 2.37; Ir 0.01 -2.25 -2.38; Ir -0.01 2.25 -2.38; O -3.13 -0.85 0.79; O 3.13 0.85 0.79; O 0.85 -3.13 -0.79; O -0.85 3.13 -0.79", "strain energy of the fixed cell, eV": 0.02}}}, "compared": {"Ir-rich": {"lowest of these sites": {"r²SCAN": "interstitial", "PBEsol": "Ir site", "RPBE": "Ir site", "optB86b-vdW": "Ir site"}, "each route's highest saddle over the guest on its lowest site, eV": {"as an interstitial": {"r²SCAN": 0.22, "PBEsol": 0.65, "RPBE": 1.1, "optB86b-vdW": 0.58}, "by Ir vacancies": {"r²SCAN": 7.97, "PBEsol": 6.71, "RPBE": 5.52, "optB86b-vdW": 6.72}}, "lowest of these routes": {"r²SCAN": "as an interstitial", "PBEsol": "as an interstitial", "RPBE": "as an interstitial", "optB86b-vdW": "as an interstitial"}}, "O-rich": {"lowest of these sites": {"r²SCAN": "Ir site", "PBEsol": "Ir site", "RPBE": "Ir site", "optB86b-vdW": "Ir site"}, "each route's highest saddle over the guest on its lowest site, eV": {"as an interstitial": {"r²SCAN": 2.74, "PBEsol": 3.31, "RPBE": 2.93, "optB86b-vdW": 3.42}, "by Ir vacancies": {"r²SCAN": 4.77, "PBEsol": 4.06, "RPBE": 3.7, "optB86b-vdW": 3.88}}, "lowest of these routes": {"r²SCAN": "as an interstitial", "PBEsol": "as an interstitial", "RPBE": "as an interstitial", "optB86b-vdW": "as an interstitial"}}}, "notes_on_the_results": {"doubts": ["The route by Ir vacancies has doubts, which its own record lists."]}, "run_times": ["r²SCAN relaxation of the perfect supercell, in our DFT code (144 atoms): 59 s on 16 vCPUs (AMD EPYC).", "r²SCAN single points at the full cutoff, on the fine mesh with a search for lower electronic states, and on the coarse mesh, in our DFT code, 5 runs (144 to 145 atoms): 539 to 2,141 s each on 32 vCPUs (AMD EPYC, Intel Xeon).", "single points in PBEsol, RPBE, optB86b-vdW, in our DFT code, 3 runs (144 to 145 atoms): 159 to 926 s each on 8 vCPUs (AMD EPYC, Intel Xeon).", "relaxations of a reference crystal or molecule in each functional, in our DFT code, 8 runs (1 to 6 atoms): 8 to 46 s each on 8 vCPUs (AMD EPYC).", "a search for single sites' forms with the learned potential PET-MAD-S 1.6, which only proposes structures (144 atoms): 147 s on 4 vCPUs (AMD EPYC).", "r²SCAN relaxations of one site, in our DFT code (144 atoms): 86 s on 8 vCPUs (Intel Xeon).", "a search for forms and paths with the learned potential PET-MAD-S 1.6, which only proposes structures (145 atoms): 477 s on 8 vCPUs (Intel Xeon).", "a stretch of the search for the lowest path, which is many r²SCAN relaxations and elastic bands, in our DFT code, 2 runs (145 atoms): 1 to 2,743 s each on 16 vCPUs (AMD EPYC, Intel Xeon)."]}